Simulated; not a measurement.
{"material": "amorphous Al₅₅Hf₄₅ oxynitride with 20% N", "family": "amorphous high-κ oxides", "design": {"base": "Al", "second": "Hf", "second_percent": 45, "third": null, "third_percent": 0, "fourth": null, "fourth_percent": 0, "nitrogen": 20}, "nominal_atomic_percent": {"Al": 21.42, "Hf": 17.52, "N": 12.21, "O": 48.85}, "method": "One cell of this glass, which learned potentials quenched from the melt and DFT then relaxed. One cell's values scatter about the glass's. Springs kept the hot anions from pairing. So fast a quench leaves more disorder than a real glass has, and the composition may really crystallise or unmix. VASP then calculated the cells in r²SCAN+rVV10 at one k-point, without spin. A cell counts as relaxed if no force is over 0.15 eV/Å. A learned potential proposes how the ions follow a strain or a field, and directions in which it slides are pinned. That can leave one cell's modulus a fifth too high. The moduli are Voigt's averages, an upper bound. Neighbours are counted within 1.32 times the cation's usual distance to its three nearest anions, and their means are over the cations. The mean bond length averages each kind of bond's median. The formation energy is from the elements' crystals and molecules, whose runs had their own cutoff and k-meshes, with no correction. The electrons' responses are plain r²SCAN's. The spectrum is of independent electrons on a finer mesh, with the empty bands raised by HSE06's shift. Tauc's line is fitted where α is 30,000 to 200,000 per cm, and no gap is given where it ends well below the cells' lowest transitions. The index is at 633 nm, from ε∞ in a finite field, with that spectrum's dispersion.", "check_against_measurements": {"summary": "Against measurements on dense films and bulk glasses of oxides and oxynitrides, this method's mean error, and its root-mean-square error in a change, were: density 1% low and 5% (45 cases); Young's modulus 18% low and 21% (29 cases); index 1% high and 3% (34 cases); dielectric constant κ 3% low and 37% (76 cases); Tauc gap 13% low and 23% (31 cases, and 1 with no value). Over amorphous materials of all sorts, they were 1% high and 2% for 50 bond lengths, and 1% high and 13% for 53 coordination numbers. No formation energy or thermal conductivity was compared.", "properties": {"density": {"bar": "met", "least_change_taken_as_resolved": "12%"}, "Young's modulus": {"bar": "missed, with an error in a change of 21% (23% among films), against a bar of 11% and 64% for predicting no change", "least_change_taken_as_resolved": "26%"}, "refractive index": {"bar": "missed, with an error in a change of 4.1% among films, against a bar of 3.5% and 19% for predicting no change", "least_change_taken_as_resolved": "7%"}, "dielectric constant κ": {"bar": "missed, with an error in a change of 37% (45% among films), against a bar of 15% and 90% for predicting no change", "least_change_taken_as_resolved": "57%"}, "Tauc gap": {"bar": "missed, with an error in a change of 23%, against a bar of 9% and 39% for predicting no change", "least_change_taken_as_resolved": "26%"}, "mean bond length": {"bar": "missed, with an error in a change of 2.7% among films, against a bar of 2% and 22% for predicting no change", "least_change_taken_as_resolved": "4%"}, "mean coordination number": {"bar": "missed, with an error in a change of 13% (15% among films), against a bar of 10% and 69% for predicting no change", "least_change_taken_as_resolved": "17%"}}}, "atoms_in_the_cell": {"Al": 22, "Hf": 17, "N": 12, "O": 49}, "density_g_per_cm3": 6.447, "youngs_modulus_gpa": 142.818, "mean_coordination": 5.103, "mean_bond_length_angstrom": 1.977, "formation_energy_ev_per_atom": -2.991, "static_dielectric_constant": 14.81, "refractive_index": 1.997, "tauc_gap_ev": 4.316, "bulk_modulus_gpa": 104.583, "shear_modulus_gpa": 56.122, "electronic_dielectric_constant": 3.861, "hse06_gap_between_levels_at_gamma_ev": 4.323, "failures": [], "structure_from_the_learned_potential": {"cubic_cell_side_angstrom": 10.601, "positions_angstrom": {"Al": [[5.015, 3.13, 1.603], [0.144, 3.403, 5.724], [1.32, 5.63, 4.078], [4.183, 10.401, 6.128], [8.513, 10.435, 3.344], [9.448, 4.259, 0.252], [3.138, 5.118, 6.332], [8.76, 7.941, 1.149], [1.571, 4.271, 1.582], [6.604, 8.479, 3.091], [7.271, 5.527, 1.939], [4.816, 6.567, 2.364], [9.417, 0.723, 5.96], [4.324, 7.29, 5.065], [5.161, 2.679, 6.815], [1.778, 1.489, 7.073], [5.262, 0.587, 0.046], [10.34, 8.995, 9.819], [3.878, 9.061, 2.301], [5.203, 0.605, 3.455], [8.272, 3.515, 6.707], [6.905, 0.806, 7.977]], "Hf": [[0.362, 8.174, 6.338], [5.8, 4.136, 4.334], [5.167, 6.584, 8.398], [3.313, 3.79, 9.553], [10.454, 1.5, 9.182], [2.611, 1.025, 1.083], [9.187, 3.173, 3.353], [1.46, 7.769, 1.455], [8.621, 6.613, 8.169], [3.102, 2.54, 4.184], [0.789, 4.843, 8.3], [8.073, 0.982, 0.405], [6.551, 3.742, 9.61], [7.115, 8.837, 6.15], [1.423, 10.484, 4.157], [8.96, 6.082, 4.458], [2.62, 9.468, 8.944]], "N": [[9.338, 10.594, 9.826], [5.115, 2.479, 3.321], [4.832, 8.248, 3.522], [3.667, 0.474, 4.532], [3.241, 2.952, 0.899], [3.964, 3.527, 5.739], [9.936, 10.243, 4.543], [6.169, 2.201, 0.452], [9.094, 2.412, 5.332], [4.604, 0.047, 1.731], [7.692, 4.533, 3.503], [10.394, 4.518, 4.258]], "O": [[4.915, 5.066, 9.875], [3.705, 0.246, 9.951], [2.901, 5.275, 8.158], [2.11, 9.41, 2.504], [4.004, 8.138, 8.775], [9.121, 2.579, 10.293], [2.663, 6.421, 5.089], [1.518, 4.597, 10.328], [0.072, 0.894, 7.26], [8.966, 8.067, 6.648], [7.518, 2.481, 8.166], [1.676, 1.441, 2.798], [1.898, 9.167, 5.54], [8.528, 5.343, 6.335], [7.976, 10.592, 6.819], [8.841, 6.519, 2.19], [4.878, 2.916, 8.531], [10.42, 3.737, 1.627], [4.678, 6.204, 6.553], [6.787, 7.768, 7.832], [10.034, 3.458, 7.502], [9.69, 5.217, 9.427], [7.745, 4.612, 0.523], [3.545, 7.482, 1.407], [5.016, 8.835, 6.087], [1.259, 5.998, 2.222], [5.439, 4.838, 1.905], [4.926, 5.87, 4.051], [1.511, 8.249, 10.164], [6.771, 10.311, 4.011], [6.45, 7.14, 1.787], [2.302, 4.155, 3.275], [0.183, 6.598, 7.612], [0.662, 9.163, 8.157], [6.591, 0.105, 9.58], [0.138, 7.067, 4.59], [1.413, 1.958, 5.404], [7.897, 9.307, 2.01], [1.422, 4.511, 6.295], [7.492, 7.728, 4.48], [1.267, 0.619, 10.278], [1.835, 2.653, 8.42], [7.027, 5.388, 8.521], [8.645, 1.303, 2.349], [6.564, 3.491, 6.091], [8.926, 7.782, 9.907], [5.48, 0.897, 6.867], [10.322, 8.741, 1.162], [2.918, 0.194, 7.34]]}}, "structure_relaxed_by_dft": {"cubic_cell_side_angstrom": 10.566, "positions_angstrom": {"Al": [[5.005, 3.124, 1.61], [0.147, 3.392, 5.713], [1.314, 5.629, 4.047], [4.154, 10.349, 6.112], [8.508, 10.396, 3.347], [9.407, 4.251, 0.265], [3.136, 5.1, 6.314], [8.715, 7.922, 1.125], [1.588, 4.258, 1.569], [6.565, 8.474, 3.068], [7.247, 5.526, 1.942], [4.796, 6.558, 2.357], [9.393, 0.71, 5.955], [4.293, 7.284, 5.048], [5.156, 2.642, 6.795], [1.772, 1.497, 7.071], [5.228, 0.578, 0.05], [10.293, 9.0, 9.772], [3.854, 9.032, 2.26], [5.185, 0.606, 3.456], [8.242, 3.489, 6.687], [6.903, 0.759, 7.97]], "Hf": [[0.358, 8.159, 6.293], [5.78, 4.144, 4.333], [5.138, 6.526, 8.374], [3.327, 3.775, 9.533], [10.377, 1.555, 9.139], [2.575, 0.998, 1.086], [9.165, 3.175, 3.347], [1.431, 7.751, 1.441], [8.59, 6.576, 8.12], [3.094, 2.544, 4.168], [0.807, 4.841, 8.283], [8.025, 0.937, 0.439], [6.576, 3.703, 9.578], [7.076, 8.793, 6.127], [1.449, 10.457, 4.155], [8.927, 6.093, 4.46], [2.601, 9.427, 8.897]], "N": [[9.28, 0.022, 9.749], [5.112, 2.475, 3.328], [4.797, 8.234, 3.494], [3.643, 0.475, 4.517], [3.225, 2.936, 0.917], [3.954, 3.508, 5.736], [9.922, 10.174, 4.555], [6.148, 2.181, 0.46], [9.069, 2.397, 5.314], [4.587, 0.06, 1.73], [7.677, 4.544, 3.51], [10.376, 4.513, 4.251]], "O": [[4.93, 5.024, 9.87], [3.67, 0.21, 9.936], [2.936, 5.278, 8.139], [2.096, 9.418, 2.454], [3.983, 8.099, 8.708], [9.018, 2.581, 10.276], [2.635, 6.407, 5.094], [1.554, 4.624, 10.302], [0.073, 0.903, 7.24], [8.916, 7.979, 6.55], [7.511, 2.432, 8.127], [1.658, 1.459, 2.807], [1.935, 9.12, 5.525], [8.491, 5.308, 6.315], [7.965, 10.517, 6.802], [8.817, 6.514, 2.186], [4.881, 2.894, 8.507], [10.407, 3.707, 1.611], [4.69, 6.165, 6.516], [6.763, 7.72, 7.809], [9.998, 3.447, 7.497], [9.672, 5.204, 9.405], [7.713, 4.618, 0.53], [3.514, 7.453, 1.383], [4.979, 8.781, 6.056], [1.236, 5.978, 2.196], [5.431, 4.83, 1.924], [4.893, 5.868, 4.04], [1.486, 8.229, 10.117], [6.754, 10.272, 4.002], [6.427, 7.137, 1.768], [2.327, 4.174, 3.263], [0.187, 6.577, 7.556], [0.628, 9.136, 8.109], [6.554, 0.068, 9.567], [0.146, 7.065, 4.53], [1.418, 1.945, 5.394], [7.861, 9.312, 1.977], [1.435, 4.469, 6.307], [7.44, 7.694, 4.441], [1.234, 0.651, 10.236], [1.836, 2.661, 8.413], [7.013, 5.332, 8.467], [8.658, 1.299, 2.363], [6.549, 3.457, 6.067], [8.896, 7.765, 9.862], [5.471, 0.859, 6.851], [10.271, 8.746, 1.162], [2.903, 0.198, 7.321]]}}, "run_times": ["melt and quench on the learned potential PET-MAD-S 1.6 (with VASP's single points, to correct its pressure), 6 runs (98 to 103 atoms): 3,057 to 12,203 s each on 4 vCPUs (AMD EPYC, Intel Xeon).", "r²SCAN+rVV10 relaxation in VASP, 6 runs (98 to 103 atoms): 220 to 1,729 s each on 16 vCPUs (AMD EPYC, Intel Xeon).", "r²SCAN response to a field in VASP, 4 runs (98 to 100 atoms): 705 to 1,611 s each on 16 vCPUs (AMD EPYC, Intel Xeon).", "r²SCAN+rVV10 force constants in VASP, 4 runs (98 to 100 atoms): 471 to 1,119 s each on 16 vCPUs (AMD EPYC).", "r²SCAN+rVV10 elastic constants in VASP, 6 runs (98 to 103 atoms): 749 to 2,364 s each on 16 vCPUs (AMD EPYC, Intel Xeon).", "HSE06 levels in VASP, 4 runs (98 to 100 atoms): 196 to 283 s each on 16 vCPUs (AMD EPYC, Intel Xeon).", "r²SCAN optical spectrum in VASP, 4 runs (98 to 100 atoms): 471 to 690 s each on 16 vCPUs (AMD EPYC, Intel Xeon)."]}